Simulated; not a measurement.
{"formula": "Mg3RhZn8", "space_group": "R3m", "property": "Bader charges", "method": {"name": "r²SCAN, with Bader's analysis of the density", "program": "our DFT code", "known_error": "In our tests on over 100 crystals, our DFT code's and VASP's mean charges of an element differed by 0.01 e in the median, and by about 0.3 e at most, in perchlorates, where our DFT code's match a calculation with all the electrons."}, "notes": ["Sites are numbered by element in the order of the structure's list, and are given only where an element's atoms differ by 0.05 e or more.", "A Bader charge is not an oxidation state: in a salt it's usually smaller, and in an alloy it also counts how the atoms share the space.", "Our own script averages the atoms' charges, and gives any maximum of the density on a bond between two like atoms of a non-metal or metalloid to those atoms.", "Electrons between the atoms, as in an electride, count as an atom's unless the density has a maximum there."], "values": {"mean_charges_e": {"Mg": 1.58, "Rh": -0.97, "Zn": -0.47}, "charges_of_unlike_sites_e": {"Mg1": 1.61, "Mg2": 1.55, "Mg3": 1.57, "Zn1": -0.11, "Zn2": -0.92, "Zn3": -0.4, "Zn4": -0.51}, "mean_basin_volumes_Å3": {"Mg": 6.2, "Rh": 22.5, "Zn": 17.4}}, "structure": {"cell": {"a": 5.032, "c": 24.699}, "sites": [["Mg", "3a", 0, 0, 0], ["Mg", "3a", 0, 0, 0.1292], ["Mg", "3a", 0, 0, 0.5125], ["Rh", "3a", 0, 0, 0.6296], ["Zn", "3a", 0, 0, 0.3165], ["Zn", "3a", 0, 0, 0.8164], ["Zn", "9b", 0.1665, 0.8335, 0.9024], ["Zn", "9b", 0.1688, 0.8312, 0.3976]], "relaxed_in": "r²SCAN", "starting_structure": "a calculated one from the Alexandria database"}, "ground_state": {"method": "r²SCAN", "program": "our DFT code", "energy_above_hull_meV_per_atom": 40, "magnetic_order": "none"}, "run_times": {"this_property": ["Our DFT code, r²SCAN single point with Bader charges (12 atoms, 500 k-points): 63 s on 4 vCPUs (Intel Xeon)."]}}